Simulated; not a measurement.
{"formula": "Y2RhSb", "space_group": "Amm2", "property": "optical response and colour of a metal", "method": {"name": "r²SCAN", "program": "dft", "known_error": "In our tests on 21 metals, its reflectance near 633 nm missed the measured one by 4 percentage points in the median, but by 19 to 28 in copper, TiN and AuAl₂, and in an earlier test by 38 in VN."}, "notes": ["The spectrum is that of independent particles, without local fields or spin–orbit coupling. The free electrons' damping isn't calculated, but taken as 0.1 eV. The transitions between bands are smeared by 0.1 eV, and their lifetimes, which would smooth peaks and dips, are left out.", "A reflectance is a flat surface's at normal incidence, and the colour is that of its mirror reflection in daylight. They and ε are means over polarisations. The film is free-standing and has that mean ε, and the sunlight is AM1.5G. The sphere is far smaller than the wavelength, and a value for a range is a mean over photon energy. The dip is the lowest clear local minimum from 390 to 750 nm, and its place is only rough.", "The lowest plasmon is taken as the first energy at which ε₁ rises through zero with an ε₂ under 2, or under 5 if that zero is sharp. The strongest peak of energy loss can lie far higher. Over 8 eV ε₁ often grazes zero, so the plasmon can be many eV wide, and another zero could have counted. Its energy hasn't been tested against measurement."], "values": {"unscreened_plasma_energy_of_free_electrons_eV": 1.86, "least_unscreened_plasma_energy_over_polarisations_eV": 0.93, "polarisation_of_plasmon_and_onset": "along a", "lowest_plasmon_eV": 14.0, "interband_onset_eV": null, "reflectance_percent": {"450 nm": 51, "550 nm": 48, "633 nm": 45, "650 nm": 46}, "permittivity_at_633_nm": {"ε1": 6.6, "ε2": 16}, "dip_in_reflectance": {"wavelength_nm": 630, "reflectance_percent": 45}, "interband_ε2": {"0.5 eV": 34, "0.75 eV": 41, "1 eV": 34, "1.25 eV": 19, "1.5 eV": 18, "2 eV": 16, "3 eV": 12, "5 eV": 9.8}, "colour_CIELAB": {"L*": 75, "a*": -1, "b*": -2, "C*": 3}, "sunlight_absorbed_by_an_opaque_piece_percent": 49, "daylight_through_a_10_nm_film_percent": 25, "width_of_hyperbolic_range_eV": 0.0, "absorption_of_a_small_sphere_in_water_um2_per_um3": {"400 to 700 nm": 15, "700 to 1350 nm": 5.8}, "mean_interband_ε2_from_800_to_2500_nm": 30}, "structure": {"cell": {"a": 4.328, "b": 4.045, "c": 11.11}, "sites": [["Y", "2a", 0, 0, 0], ["Y", "2b", 0.5, 0, 0.2903], ["Rh", "2a", 0, 0, 0.7438], ["Sb", "2b", 0.5, 0, 0.575]], "relaxed_in": "r²SCAN", "starting_structure": "a calculated one from the Alexandria database"}, "ground_state": {"method": "r²SCAN", "program": "dft", "energy_above_hull_meV_per_atom": 108, "magnetic_order": "none"}, "notes_on_the_results": {"notes": ["The free electrons' plasma energy is 1.86 eV (2.2 along a, 2.1 along b and 0.9 along c). The plasmon is given for light polarised along a, where the crystal conducts best. That polarisation's ε₁ first rises through zero at 0.31 eV, but with an ε₂ of 60 that is too damped to count as a plasmon. The lowest zero that is sharp, or has little loss, is the plasmon at 14.00 eV.", "Up to 8 eV, the mean ε₂ of the transitions between bands has local peaks of 42 at 0.7 eV and 9.9 at 5.0 eV. For light polarised along a, the ε₂ of the transitions between bands is already over 1 at 0.3 eV, the lowest energy that is looked at, so no onset is given. A clear window, in which it stays under 1 just above the plasmon, is looked for only where the plasmon lies under 5 eV.", "At 633 nm, depending on the polarisation, it reflects 47% along a, 42% along b and 47% along c, a contrast of 5 points.", "The absorption of a small sphere of it in water has no strong, clear peak between 0.5 and 5 eV, but rises to 48 μm² per μm³ by 5 eV. The sphere's plasmon needs ε₁ near −3.5 and a small ε₂.", "From 2.99 eV to 4.03 eV, ε₁ is negative for one polarisation and positive for another, and that is the widest of several such stretches. But to count as hyperbolic it has to be larger in size than ε₂ in both, and no such range is 0.05 eV wide. Within that stretch it comes nearest at 3.44 eV, where ε is −1.8 + 10i along a, 0.67 + 8.3i along b and −0.75 + 8.1i along c."]}, "run_times": {"this_property": ["r²SCAN single point with independent-particle optics (4 atoms, 648 k-points, 324-point k-mesh for the optics, 71 bands, k·p interpolation between the k-points): 48 s on 4 vCPUs (Intel Xeon)."]}}